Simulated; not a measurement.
{"formula": "Rb3BaMg2F9", "space_group": "P-3m1", "property": "refractive index and optical absorption", "method": {"name": "r²SCAN by independent particles, moved to HSE06's gap, without excitons, local fields, phonons or spin–orbit coupling", "program": "dft", "known_error": "In our tests on 54 crystals with direct gaps over 1.2 eV, it missed the refractive index measured below the gap by 3% on average, while Abbe numbers were about a quarter too high, and absorption near the edge was often only half the measured."}, "notes": ["The onsets rest on HSE06's gap, which is too narrow in such halides, and leave out excitons, which lower a real edge and so take back part of that error. In our tests on five, that gap lay from 1.5 eV under the measured edge of absorption to 0.3 above it.", "The remaining notes are on the crystal's structure and ground state.", "The gap of a halide in r²SCAN is typically 25 to 35% too narrow, by our tests."], "structure": {"cell": {"a": 5.989, "c": 8.016}, "sites": [["Rb", "1a", 0, 0, 0], ["Rb", "2d", "1/3", "2/3", 0.2843], ["Ba", "1b", 0, 0, 0.5], ["Mg", "2d", "1/3", "2/3", 0.8561], ["F", "3e", 0.5, 0, 0], ["F", "6i", 0.1793, 0.8207, 0.7131]], "relaxed_in": "r²SCAN", "starting_structure": "a calculated one from the Alexandria database"}, "values": {"refractive_index_at_long_wavelengths": 1.45, "electronic_permittivity": 2.1, "refractive_index_at_589_nm": 1.46, "refractive_index_at_589_nm_by_polarisation": {"across c": 1.45, "along c": 1.46}, "birefringence_at_long_wavelengths": 0.01, "birefringence_at_589_nm": 0.011, "abbe_number": 100, "onset_of_direct_absorption_at_1_per_μm_eV": 8.48, "onset_above_band_gap_eV": 0.24, "onset_of_direct_absorption_at_10_per_μm_eV": 9.68, "direct_absorption_at_589_nm_per_μm": 0, "efficiency_of_an_ideal_solar_cell_0.5_μm_thick_by_direct_absorption_percent": 0.0}, "ground_state": {"method": "r²SCAN", "program": "dft", "energy_above_hull_meV_per_atom": 60, "magnetic_order": "none"}, "notes_on_the_results": {"notes": ["Every transition is moved up by 1.27 eV, which makes the least direct gap 8.25 eV, as in HSE06. That is also its band gap, to within 0.02 eV.", "The transition across r²SCAN's least direct gap, at Γ, is weak: its Kane energy 2|p|²/m is 0.21 eV, as a mean over polarisations (0.31 across c and 0.00 along c). That is summed over the 2 transitions within about 0.03 eV of the lowest. The first transition at that point whose mean Kane energy is 1 eV or more lies 0.23 eV higher.", "The polarisations' onsets lie close together: their spread, from where one reaches 1 per μm to where all do, is 0.03 eV.", "Up to 15 eV, the mean ε₂, smoothed by 0.1 eV, has peaks of 1.3 at 10.9 eV, 1.8 at 11.6 eV and 2.0 at 12.8 eV."]}, "run_times": {"this_property": ["HSE06 single point with band energies (15 atoms, 36 k-points, bands at 3 k-points): 41 s on 16 vCPUs (Intel Xeon).", "r²SCAN single point with independent-particle optics (15 atoms, 100 k-points, 124 bands, k·p interpolation between the k-points): 99 s on 4 vCPUs (Intel Xeon).", "r²SCAN single point with independent-particle optics (15 atoms, 100 k-points, 1 k-point for the optics, 43 empty bands): 19 s on 4 vCPUs (Intel Xeon).", "Together these used 19 vCPU-minutes."]}}